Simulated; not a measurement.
{"formula": "MoP", "space_group": "P-6m2", "property": "dilute substitutional solute", "of": {"solute": "Si"}, "method": {"name": "r²SCAN supercell, relaxed in a fixed cell and corrected for its strain", "program": "dft", "known_error": "In pure non-magnetic metals, plain r²SCAN missed 22 measured heats of solution by 0.13 eV on average and up to 0.5, 32 changes of volume by 0.6 Å³ and up to 3.8, with transition metals' the worst, and 18 bindings with a vacancy by 0.07 eV and up to 0.2, and all three heats at saturation were 0.3 to 0.7 eV too high; no compound was checked."}, "notes": ["One atom of Si took the place of one of P or Mo in a supercell of 54 atoms that repeats every 9.5 Å, and the atoms were relaxed in the fixed cell. Each of two unlike sites was calculated.", "No site between the atoms was calculated. Each relaxation kept its starting symmetry, so a lower form with less would have been missed. Zero-point motion and the entropy of vibrations are left out."], "values": {"replaces": "P", "heat_of_solution_from_its_element_eV": -0.61, "chemical_potential_of_the_replaced_atom_for_that_heat_from_its_element_eV": -1.42, "heat_of_solution_at_saturation_eV": 0.25, "change_of_volume_Å3_per_solute_atom": 1.2, "strongest_binding_with_a_neighbouring_vacancy_that_is_not_rare_at_that_chemical_potential_eV": -0.12, "that_vacancy_is_of": "P"}, "structure": {"cell": {"a": 3.235, "c": 3.182}, "sites": [["Mo", "1a", 0, 0, 0], ["P", "1d", "1/3", "2/3", 0.5]], "relaxed_in": "r²SCAN", "starting_structure": "a measured one from the Crystallography Open Database"}, "ground_state": {"method": "r²SCAN", "program": "dft", "energy_above_hull_meV_per_atom": 0, "magnetic_order": "none"}, "notes_on_the_results": {"notes": ["Its heat of solution on P is −0.61 eV, counted from Si (space group Fd-3m), so dissolving it gives off heat. That is for the growth of the host that favours the solute most, with a chemical potential, counted from the element at 0 K, of −1.42 eV for P, in equilibrium with elemental Mo. It would be 3.10 eV on Mo, in the growth that favours each. So those differences aren't site preferences. In a growth in which the host is poorest in P, the Si prefers the site of P to that of Mo by 4.87 eV. In a growth in which the host is poorest in Mo, the Si prefers the site of P to that of Mo by 2.55 eV. At saturation the heat on P is 0.25 eV, with chemical potentials, counted from the elements at 0 K, of −0.55 eV for Si and −1.11 eV for P, in equilibrium with solid MoSi₂ from the Materials Project and solid Mo₅Si₃ from the Materials Project. The higher that is, the less dissolves.", "Relaxing moves the nearest atoms: 6 Mo by 0.03 Å outwards on average. By the cell's stress and the host's bulk modulus, each atom of Si would swell the crystal by 1.2 Å³, or 8% of a mean atom's volume. No moment was put on the solute.", "Its binding energy with a vacancy of P at 3.23 Å is −0.12 eV, so they repel. There the Si, which is on P, moves 0.06 Å towards the empty site. With other neighbours it is 0.06 eV for Mo at 2.45 Å and −0.30 eV for P at 3.18 Å. Each is counted from the solute and the vacancy in cells of their own, with every cell corrected for its strain. A lone vacancy takes 1.75 eV on P and 2.44 eV on Mo, in the growth for which the heat of solution is given. A kind that takes over 0.3 eV more than the cheapest is rare, and its binding doesn't count."]}, "run_times": {"this_property": ["Choice of a supercell: 3 s on 16 vCPUs (AMD EPYC).", "r²SCAN single point, 3 runs (2 atoms, 18×18×18 k-mesh): 6 to 9 s each on 4 vCPUs (AMD EPYC), summing to 21 s.", "r²SCAN single point, 14 runs: from 37 s (54 atoms, 3×3×3 k-mesh, spin-polarised) to 3.6 min (53 atoms, 6×6×6 k-mesh) on 16 vCPUs, summing to 18 min.", "r²SCAN relaxation in a fixed cell, 14 runs (3×3×3 k-mesh): from 17 s (54 atoms, 3 steps) to 49 s (54 atoms, 4 steps) on 16 vCPUs (AMD EPYC), summing to 7.6 min.", "Together these used 6.9 vCPU-hours.", "Its runs, timed or not, include those on the perfect crystal, but not any shared ones behind its elements' energies and its competing phases."]}}